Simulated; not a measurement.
{"material": "amorphous Ge₂₄Se₆₅Te₁₁", "family": "selector and phase-change alloys", "design": {"base": "Se", "second": "Te", "second_percent": 11, "third": "Ge", "third_percent": 24, "fourth": null, "fourth_percent": 0}, "nominal_atomic_percent": {"Ge": 24.0, "Se": 65.0, "Te": 11.0}, "method": "One cell of this glass, which learned potentials quenched from the melt and DFT then relaxed. One cell's values scatter about the glass's. The melts were cooled under a load, which was chosen to bring six trial glasses near their measured densities. So fast a quench leaves more disorder than a real glass has, and the composition may really crystallise or unmix. VASP then calculated the cells in r²SCAN+rVV10 at one k-point, without spin. A learned potential proposes how the ions follow a strain or a field, and directions in which it slides are pinned. That can leave one cell's modulus a fifth too high. The moduli are Voigt's averages, an upper bound. Neighbours are counted within 0.4 Å of the sum of their covalent radii but not across four-membered rings, and their means are over the atoms. The mean bond length averages each kind of bond's median. The formation energy is from the elements' crystals and molecules, with no correction. The electrons' responses are plain r²SCAN's. The spectrum is of independent electrons on a finer mesh, with the empty bands raised by HSE06's shift. Tauc's line is fitted where α is 100,000 to 400,000 per cm. The index is at 1550 nm, from that spectrum alone. The index leaves out the defects' absorption, below the Tauc gap or under 0.25 eV in r²SCAN. A nearly gapless cell's index can be a fifth from the others'.", "check_against_measurements": {"summary": "Against measurements on chalcogenide films and glasses, this method's mean error, and its root-mean-square error in a change, were: density 3% low and 4% (32 cases, and 1 with no value); Young's modulus 14% low and 20% (32 cases); index 7% high and 11% (18 cases); dielectric constant κ 4% high and 24% (8 cases, and 2 with no value); Tauc gap 22% low and 29% (27 cases). Over amorphous materials of all sorts, they were 1% high and 2% for 50 bond lengths, and 1% high and 13% for 53 coordination numbers. Between like materials the Tauc gap did no better than predicting no change. There were too few cases to judge dielectric constant κ. No formation energy or thermal conductivity was compared.", "properties": {"density": {"bar": "met", "least_change_taken_as_resolved": "10%"}, "Young's modulus": {"bar": "missed, with an error in a change of 20%, against a bar of 13% and 44% for predicting no change", "least_change_taken_as_resolved": "22%"}, "refractive index": {"bar": "missed, with an error in a change of 11%, against a bar of 3.5% and 22% for predicting no change", "least_change_taken_as_resolved": "13%"}, "mean bond length": {"bar": "missed, with an error in a change of 2.7% among films, against a bar of 2% and 22% for predicting no change", "least_change_taken_as_resolved": "4%"}, "mean coordination number": {"bar": "missed, with an error in a change of 13% (15% among films), against a bar of 10% and 69% for predicting no change", "least_change_taken_as_resolved": "17%"}}, "failed": {"Tauc gap, between like materials": "an error in a change of 29%, against a bar of 9% and 24% for predicting no change"}}, "atoms_in_the_cell": {"Ge": 24, "Se": 65, "Te": 11}, "density_g_per_cm3": 4.265, "youngs_modulus_gpa": 13.571, "mean_coordination": 2.5, "mean_bond_length_angstrom": 2.411, "formation_energy_ev_per_atom": -0.129, "static_dielectric_constant": 9.926, "refractive_index": 2.569, "tauc_gap_ev": 1.498, "bulk_modulus_gpa": 11.226, "shear_modulus_gpa": 5.226, "electronic_dielectric_constant": 6.418, "hse06_gap_between_levels_at_gamma_ev": 1.351, "failures": [], "structure_from_the_learned_potential": {"cubic_cell_side_angstrom": 14.726, "positions_angstrom": {"Ge": [[2.625, 5.975, 3.149], [0.214, 6.37, 7.684], [13.397, 2.456, 13.709], [2.13, 11.749, 10.588], [5.371, 3.753, 9.756], [0.161, 14.374, 12.029], [11.202, 5.794, 7.84], [9.349, 6.736, 13.542], [1.084, 14.508, 8.619], [4.341, 14.017, 2.851], [7.446, 7.965, 1.713], [11.8, 5.091, 0.463], [11.289, 4.956, 4.163], [7.182, 10.872, 7.518], [10.637, 1.953, 4.224], [12.244, 10.999, 3.122], [4.015, 9.444, 8.642], [4.484, 8.539, 1.352], [5.932, 0.885, 0.218], [4.252, 12.949, 8.027], [10.676, 13.657, 4.29], [4.26, 2.855, 2.863], [8.416, 5.873, 10.04], [5.772, 1.776, 12.069]], "Se": [[3.32, 11.008, 7.055], [0.648, 4.704, 6.034], [9.278, 8.539, 0.323], [6.511, 13.192, 7.356], [9.073, 12.012, 3.657], [6.608, 10.093, 5.356], [13.798, 3.654, 11.716], [3.502, 7.539, 7.272], [4.266, 4.731, 4.324], [7.682, 1.106, 13.341], [0.674, 7.146, 12.565], [13.706, 3.83, 0.877], [10.444, 10.282, 12.227], [2.498, 14.348, 1.413], [2.49, 5.113, 0.952], [6.063, 2.985, 1.321], [4.007, 12.141, 4.224], [11.552, 6.481, 2.319], [8.366, 4.599, 14.067], [10.135, 3.663, 7.906], [6.285, 13.692, 1.525], [9.52, 10.808, 7.932], [1.175, 12.3, 12.693], [2.237, 2.846, 1.611], [0.407, 5.913, 4.062], [1.517, 0.974, 10.622], [12.686, 9.316, 8.241], [3.233, 9.475, 14.289], [11.927, 11.917, 0.966], [12.731, 12.602, 4.835], [4.153, 0.626, 13.355], [6.242, 10.005, 1.913], [5.304, 4.12, 12.102], [12.809, 10.633, 11.824], [0.088, 0.65, 14.18], [6.108, 1.478, 9.749], [7.764, 7.268, 11.871], [14.083, 9.566, 2.827], [1.754, 11.492, 3.567], [9.777, 7.385, 8.838], [13.918, 0.53, 7.395], [6.279, 9.601, 9.314], [11.648, 6.283, 13.151], [8.348, 7.106, 3.753], [4.584, 1.098, 4.376], [2.96, 0.067, 7.191], [13.226, 5.61, 9.126], [10.039, 0.467, 5.968], [11.106, 1.784, 13.477], [2.613, 9.409, 10.577], [9.198, 3.823, 3.967], [4.203, 12.878, 10.384], [1.323, 8.078, 14.623], [10.033, 3.305, 0.389], [3.0, 8.301, 3.197], [10.854, 0.42, 2.431], [5.728, 6.584, 0.821], [13.098, 8.72, 10.528], [6.555, 5.435, 8.613], [10.026, 12.949, 8.838], [10.258, 10.004, 3.969], [12.678, 3.101, 4.618], [11.614, 6.723, 5.702], [0.455, 12.267, 8.995], [12.622, 14.16, 11.216]], "Te": [[9.647, 12.5, 13.049], [8.411, 13.402, 10.697], [2.447, 6.132, 9.264], [9.805, 3.706, 10.462], [6.451, 7.562, 5.371], [0.199, 8.919, 7.125], [12.364, 1.154, 9.366], [3.153, 3.594, 8.39], [13.658, 10.013, 0.248], [0.677, 13.749, 3.137], [1.36, 4.656, 12.162]]}}, "structure_relaxed_by_dft": {"cubic_cell_side_angstrom": 14.772, "positions_angstrom": {"Ge": [[2.581, 5.881, 3.344], [0.2, 6.3, 7.845], [13.493, 2.288, 13.451], [2.256, 11.63, 10.591], [5.624, 3.915, 9.916], [0.193, 14.098, 12.041], [11.255, 5.855, 7.72], [9.25, 6.946, 13.746], [1.107, 14.362, 8.646], [4.288, 14.037, 2.843], [7.332, 8.14, 1.65], [11.694, 4.923, 0.158], [11.399, 5.02, 3.992], [7.291, 10.974, 7.488], [10.612, 2.064, 4.197], [12.086, 11.076, 3.061], [4.157, 9.357, 8.671], [4.269, 8.579, 1.575], [5.957, 0.923, 0.239], [4.282, 12.879, 7.995], [10.589, 13.813, 4.223], [4.294, 2.812, 2.887], [8.592, 6.039, 10.065], [5.986, 1.869, 12.151]], "Se": [[3.415, 10.877, 7.058], [0.688, 4.564, 6.284], [8.961, 8.983, 0.153], [6.523, 13.261, 7.334], [9.015, 12.217, 3.416], [6.689, 10.211, 5.332], [14.319, 3.52, 11.532], [3.583, 7.378, 7.436], [4.297, 4.647, 4.42], [7.787, 1.053, 13.484], [0.503, 7.201, 12.893], [13.725, 3.769, 0.499], [10.327, 10.264, 12.186], [2.454, 14.383, 1.394], [2.409, 5.095, 1.121], [6.119, 2.999, 1.381], [3.91, 12.166, 4.226], [11.75, 6.372, 2.071], [8.388, 5.296, 0.396], [10.196, 3.726, 7.926], [6.197, 13.699, 1.454], [9.634, 11.036, 7.934], [1.277, 12.058, 12.706], [2.247, 2.788, 1.662], [0.384, 5.723, 4.298], [1.61, 0.655, 10.691], [12.811, 9.28, 8.245], [2.837, 9.549, 14.697], [11.883, 12.003, 0.902], [12.623, 12.709, 4.742], [4.22, 0.823, 13.351], [6.0, 10.086, 2.103], [5.791, 4.25, 12.252], [12.7, 10.576, 11.878], [0.092, 0.46, 14.106], [6.294, 1.61, 9.814], [7.874, 7.423, 11.841], [13.956, 9.648, 2.834], [1.704, 11.501, 3.493], [9.82, 7.501, 8.639], [13.966, 0.513, 7.591], [6.444, 9.628, 9.265], [11.549, 6.613, 13.214], [8.347, 7.215, 3.634], [4.573, 1.033, 4.399], [2.931, 14.662, 7.156], [13.164, 5.655, 9.22], [10.093, 0.573, 5.974], [11.358, 1.583, 12.976], [2.848, 9.317, 10.682], [9.247, 3.991, 4.046], [4.301, 12.807, 10.354], [1.09, 7.982, 0.256], [9.9, 3.47, 14.313], [2.805, 8.23, 3.44], [10.604, 0.542, 2.38], [5.567, 6.727, 0.861], [13.058, 8.684, 10.552], [6.701, 5.563, 8.653], [9.976, 13.2, 8.856], [10.048, 10.183, 3.933], [12.734, 3.108, 4.379], [11.811, 6.756, 5.588], [0.592, 12.058, 8.954], [12.846, 13.712, 10.971]], "Te": [[9.685, 12.532, 13.038], [8.365, 13.446, 10.76], [2.459, 6.152, 9.54], [10.05, 3.919, 10.485], [6.517, 7.676, 5.294], [0.375, 8.844, 7.328], [12.638, 1.124, 9.755], [3.26, 3.616, 8.856], [13.548, 10.037, 0.261], [0.634, 13.759, 3.1], [1.514, 4.837, 12.387]]}}, "run_times": ["melt and quench on a learned NEP in LAMMPS, and an anneal on PET-MAD-S 1.6, 6 runs (100 atoms): 1,053 to 1,115 s each on 4 vCPUs (AMD EPYC).", "r²SCAN+rVV10 relaxation in VASP, 6 runs (100 atoms): 324 to 1,462 s each on 16 vCPUs (AMD EPYC, Intel Xeon).", "r²SCAN response to a field in VASP, 4 runs (100 atoms): 1,225 to 3,462 s each on 16 vCPUs (AMD EPYC, Intel Xeon).", "r²SCAN+rVV10 force constants in VASP, 4 runs (100 atoms): 399 to 674 s each on 16 vCPUs (AMD EPYC, Intel Xeon).", "r²SCAN+rVV10 elastic constants in VASP, 6 runs (100 atoms): 802 to 1,593 s each on 16 vCPUs (AMD EPYC, Intel Xeon).", "HSE06 levels in VASP, 4 runs (100 atoms): 170 to 235 s each on 16 vCPUs (Intel Xeon).", "r²SCAN optical spectrum in VASP, 4 runs (100 atoms): 366 to 713 s each on 16 vCPUs (Intel Xeon)."]}